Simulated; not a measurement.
{"formula": "RbAgSbCl6", "space_group": "P312", "property": "orbital make-up of the electronic states", "method": {"name": "r²SCAN+rVV10, with Löwdin's projections of the states", "program": "our DFT code", "known_error": "In our tests on 61 crystals, our DFT code and VASP agreed within 0.05 eV on a centre and 1 point on a share nine times in ten, but another choice of orbitals often changes a share by 10 to 60% of itself, and typically moves a centre by 0.1 eV, or by 0.3 for an early metal's d and 0.7 for a metal's p."}, "notes": ["Our DFT code projects the states on free atoms' orbitals, made orthogonal by Löwdin's method, and our own script averages over energy, so counts and shares are approximate.", "A shell's centre is the mean energy of the middle 80% of its filled states, over all its element's atoms, and its marks are the means around their 10% and 90% points. Its count includes its share of the bonds, so a formally empty shell has one too.", "Energies are from the valence-band top, and states are counted down to −12 eV, or −17 for Rb 4p, Sb 5s, Sb 5p and Cl 3p. A shell may have gaps between its marks, so its centre is a mean and needn't be a level. Weight in a distant band can pull a mark far out, and the centre too.", "The shares of the highest filled and the lowest empty state are means over any states that are degenerate with them. Those within 0.3 eV can differ, since a flatter band nearby can outweigh that state.", "The rest of the states lies in shells that aren't named, such as most elements' outer s, or in no orbital, as between the atoms. Most metals' empty p shells aren't projected on, so their neighbours' counts and shares take in part of that weight.", "These states are calculated without spin–orbit coupling, which would split Rb 4p and Sb 5p.", "The remaining notes are on the crystal's structure and ground state.", "r²SCAN+rVV10 can choose the wrong magnetic order, or give one to a crystal that really has none."], "caution": "The crystal's structure or ground state is in some doubt; see the notes after the results.", "structure": {"cell": {"a": 6.876, "c": 6.913}, "sites": [["Rb", "1a", 0, 0, 0], ["Ag", "1d", "1/3", "2/3", 0.5], ["Sb", "1f", "2/3", "1/3", 0.5], ["Cl", "6l", 0.381, 0.0221, 0.713]], "relaxed_in": "r²SCAN+rVV10", "starting_structure": "a calculated one from the Alexandria database"}, "values": {"filled_shells": {"Rb 4p": {"electrons_per_atom": 6.0, "centre_eV": -9.84, "lower_mark_eV": -9.9, "upper_mark_eV": -9.7}, "Ag 4d": {"electrons_per_atom": 9.9, "centre_eV": -1.79, "lower_mark_eV": -3.4, "upper_mark_eV": -0.4}, "Sb 5s": {"electrons_per_atom": 1.7, "centre_eV": -8.83, "lower_mark_eV": -15.9, "upper_mark_eV": -0.1}, "Sb 5p": {"electrons_per_atom": 2.0, "centre_eV": null, "lower_mark_eV": null, "upper_mark_eV": -4.5}, "Cl 3p": {"electrons_per_atom": 5.5, "centre_eV": -2.83, "lower_mark_eV": -4.7, "upper_mark_eV": -1.3}}, "shares_within_0.3_eV_of_the_valence_band_top_percent": {"Cl 3p": 66, "Sb 5s": 27, "Ag 4d": 4, "the rest": 3}, "shares_within_0.3_eV_of_the_conduction_band_bottom_percent": {"Cl 3p": 66, "Sb 5s": 28, "Ag 4d": 3, "the rest": 3}, "shares_of_the_highest_filled_state_percent": {"Cl 3p": 66, "Sb 5s": 28, "Ag 4d": 3, "the rest": 2}, "shares_of_the_lowest_empty_state_percent": {"Cl 3p": 63, "Sb 5s": 27, "Ag 4d": 4, "the rest": 6}}, "ground_state": {"method": "r²SCAN+rVV10", "program": "our DFT code", "energy_above_hull_meV_per_atom": 91, "magnetic_order": "antiferromagnetic", "kind_of_order_is_decided_in_this_method": false}, "notes_on_the_results": {"notes": ["Part of Sb 5p lies far down, among the s bands, which pull its lower mark down to −15.3 eV, and can pull its centre too, which comes out at −6.85 eV, so neither is given as a value.", "The highest energy at which Rb 4p holds most of the states is −9.76 eV, and the next band begins 0.55 eV above that.", "The remaining notes are on the crystal's structure and ground state.", "The magnetic order is undecided, since the lowest states are too close to rank with confidence.", "The gap depends on the order: in r²SCAN+rVV10 and on the same k-points, another state, with a net moment of 1.0 μB per formula unit, has a gap that is 0.26 eV narrower.", "In r²SCAN+rVV10, a gap as narrow as this crystal's is often half the real one, or less."]}, "run_times": {"this_property": ["Our DFT code, r²SCAN+rVV10 single point with density of states (18 atoms, 75 k-points, 400-point k-mesh for the density of states, spin-polarised): 76 s on 16 vCPUs (Intel Xeon)."]}}